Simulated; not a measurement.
{"defect": "F in place of O", "place": "2.1 Å from the electrode's outer plane at interface 1", "stack": "monoclinic HfO₂(010) between TiN(001) electrodes", "series": ["F in place of O, in a stack of monoclinic HfO₂(010) between TiN(001) electrodes, by its depth", "Impurities in place of O at interface 1, in a stack of monoclinic HfO₂(010) between TiN(001) electrodes, by the element", "F in place of O at the interface, for monoclinic HfO₂ between electrodes, by the electrode"], "model": "The clean cell has 288 atoms and an area of 107 Å², with sides of 10.6 and 10.7 Å. It repeats the electrode and the oxide with no vacuum, so it's a shorted capacitor with two interfaces, whose outer planes of metal are 21.5 Å apart. The electrode is 5 atomic planes of rock-salt TiN(001). It's strained by +2.5% and −3.0% in the plane, to fit the oxide, which has r²SCAN's lattice. The oxide has its exact formula, with no further oxygen for the electrode. From interface 1 to 2, its planes of 8 cations have 12, 12, 16, 16, 16, 16, 13 and 11 O atoms before, between and after them. The electrode has drawn O outwards, so that the oxide's outer layers are rebuilt and have O vacancies of their own. The learned potential PET-MAD annealed its faces from 2200 K, with springs that kept the electrode whole and the layers from mixing. r²SCAN took the lowest of 3 such stacks, tried 14 local disturbances on it (none of the last round lowered it by over 0.06 eV), and relaxed its atoms and period. It is one model, and a real interface has many structures. ", "method": "Plane-wave PAW DFT, with waves that fade out about a cutoff of 510 eV and end at 561, a shifted 2×2×1 k-mesh and 0.2 eV of Gaussian smearing, extrapolated to none. The meta-GGA r²SCAN relaxed all the atoms. The screened hybrid HSE06, the meta-GGA LAK and the GGA PBEsol are single points on its structures. Each functional's last run had a search for lower electronic states, and a free spin unless a note says otherwise. A hybrid gives the oxide the widest gap of these, and is the least suited to the metal. The learned potential PET-MAD relaxed 14 starts at this site. r²SCAN relaxed 2 of the resulting forms. Before r²SCAN's lowest form was chosen, another learned potential relaxed 64 distortions of the best so far, and r²SCAN relaxed 2 of the new forms that it gave. The lattice is the clean stack's. Every formation energy includes r²SCAN's step to a 4×4×1 mesh, which is −0.05 eV. The oxide's band edges are its bulk's in the same functional, lined up by the potential at its inner atoms. The cell is neutral, so any charge on the defect comes from the electrodes, whose Fermi level sets it. Every value is for this cell's 9.4 × 10¹³ defects per cm², with no correction to a lone defect. Inside the oxide that density favours smaller charges, lowers a positive defect's levels and raises a negative one's. No value has vibrations or temperature.", "known_errors": "Against 10 measured barriers for electrons, in stacks with stoichiometric interfaces, HSE06 was 1.34 eV off on average (42% of their size), mostly too low. That failed our check, as it did no better between like cases than predicting no change. Against 8 measured barriers for electrons, in stacks with oxidised interfaces, HSE06 was 0.80 eV off on average (25% of their size), mostly too low. That failed our check, as it did no better between like cases than predicting no change. A defect's shift of the barrier had the measured sign in 9 of 9 cases in HSE06, as a median over sites, though 7 of those medians were under 0.1 eV. No formation energy or size of a shift was checked. Where this model's barriers differ from a real gate's, a defect inside the oxide can take another charge there, and its energy differs by about its charge times that. In r²SCAN, doubling the cell's area (at one k-point) lowered the formation energies of charged defects inside the oxide by 0.07 to 0.21 eV in HfO₂ (four cases, averaging 3.5% of their mean size) and by 0.4 to 0.5 eV in SiO₂ (three, 23%). It moved two in amorphous Al₂O₃ by −0.1 and +0.7 eV, the second of which had rebuilt the small cell's glass, and two at an interface by up to 0.06 eV. A harder search, from other random starts, agreed within 0.02 eV in 22 of 23 sampled cases, and lowered one O vacancy in a glass by 1.4 eV (23%). Both used only PET-MAD. Further starts from another learned potential lowered 5 of 50 cases by over 0.1 eV, by a median of 0.4 eV (19%) and up to 4.8, and the method says whether this case had those. No search annealed, so a lower form can still be missed, above all in a glass.", "notes": ["In r²SCAN Hf129 has left its site, 2.8 Å from the electrode's outer plane at interface 1, for a place 3.1 Å away and 2.8 Å from the electrode's outer plane at interface 1. O137 also moved by over 1.7 Å. So the values are of the defect together with that rearrangement.", "The clean oxide has filled states of its own in its gap, 0.6 eV under the Fermi level in r²SCAN."], "conventions": "A formation energy exchanges atoms with F₂ molecules and O₂ molecules. Edges and peaks count from the Fermi level, and the near atoms' places from the defect, with z rising through the oxide from interface 1 to 2. The barrier runs from the Fermi level to the oxide's conduction edge. The bands' shift fades towards a far electrode because the two are shorted. The barrier's shift follows that of the bands back to the nearer interface, and a positive one raises the electrode's effective work function. A peak is one in the density of Kohn–Sham states on the oxide's atoms near the defect, between −5 and +2.8 eV, and isn't a charge transition level. An orbital of both spins that lay wholly on those atoms would count as two states.", "the_site_in_the_clean_stack_in_r²SCAN": [{"atom": "O126", "bonds_angstrom": ["Hf 1.97", "Hf 2.06", "Ti 2.10", "Hf 2.78"], "bader_charge": -1.33}], "agreement_of_the_functionals": {"formation_energy": "the same sign in all, with a spread of 0.20 eV, or 41% of its mean size", "shift_of_the_barrier": "the same sign in all, with a spread of 0.04 eV, or 19% of its mean size"}, "relaxed_structure": {"r²SCAN": {"bonds_angstrom": {"F289": {"Hf134": 2.1, "Ti105": 2.17, "Hf136": 2.34}}, "new_bonds_between_host_atoms_angstrom": {"N102–Hf136": 2.23, "N108–Hf129": 2.68, "O124–Hf129": 2.18, "Hf129–O139": 2.17, "Hf129–O142": 2.75, "Hf129–O152": 2.38, "Hf130–O138": 2.33, "Hf130–O140": 2.1, "Hf134–O137": 2.06, "O137–Hf158": 2.13}, "broken_bonds_angstrom": {"N101–Hf129": 4.03, "O122–Hf129": 4.86, "Hf129–O137": 7.6, "Hf129–O141": 4.24, "Hf136–O140": 3.31, "Hf136–O151": 3.03}, "largest_move_of_a_host_atom_angstrom": {"within 5 Å": 3.07, "beyond": 0.71}, "near_atoms_angstrom": {"F289": [0.0, 0.0, 0.0], "Hf134": [-1.88, 0.54], "Ti105": [0.0, 0.14, -2.16], "Hf136": [-0.28, -2.31, 0.27], "O146": [-2.16, -1.31, -0.05], "O137": [-0.73, 1.2, 2.19], "N102": [-0.33, -2.02, -1.94], "O141": [-1.68, 2.26], "N106": [-2.07, 0.6, -1.9], "N101": [2.01, -0.33, -2.08], "O122": [2.34, 1.85, 0.04], "O123": [1.71, -2.52, 0.02], "N98": [0.25, 2.21, -2.08], "O127": [-1.93, 2.81, 0.1], "O138": [-2.79, -0.18, 2.12], "Ti104": [2.23, 1.75, -2.09], "Ti118": [-2.38, -1.59, -2.13]}}}, "other_minima_without_the_electronic_search": {"r²SCAN": [{"eV_higher": 0.95, "bonded_to": "two Hf and one Ti"}, {"eV_higher": 1.14, "bonded_to": "two Hf and one Ti"}]}, "electrons": {"HSE06": {"oxide_edges_nearest_the_defect_in_the_clean_stack_eV": {"valence": -4.67}, "those_edges_as_the_layer_of_defects_shifts_them_eV": {"valence": -4.93, "conduction": 0.75}, "peaks_that_it_adds_in_that_gap": "none found", "bader_electrons_gained_by_the_electrode": 0.55, "bader_charges": {"F289": -0.81, "Hf134": 2.72, "Ti105": 1.89, "Hf136": 2.71}, "their_changes_from_the_clean_stack": {"Hf134": 0.03, "Ti105": -0.05, "Hf136": -0.06}, "spin_on_the_near_atoms_muB": 0.0, "shift_of_the_oxide's_bands_eV_by_distance_from_that_interface": {"8 Å": -0.16, "11 Å": -0.11, "14 Å": -0.1, "17 Å": -0.07}}, "LAK": {"oxide_edges_nearest_the_defect_in_the_clean_stack_eV": {"valence": -3.98}, "those_edges_as_the_layer_of_defects_shifts_them_eV": {"valence": -4.23, "conduction": 0.57}, "peaks_that_it_adds_in_that_gap": "none found", "bader_electrons_gained_by_the_electrode": 0.52, "bader_charges": {"F289": -0.8, "Hf134": 2.73, "Ti105": 1.91, "Hf136": 2.72}, "their_changes_from_the_clean_stack": {"Hf134": 0.02, "Ti105": -0.04, "Hf136": -0.06}, "spin_on_the_near_atoms_muB": 0.0, "shift_of_the_oxide's_bands_eV_by_distance_from_that_interface": {"8 Å": -0.15, "11 Å": -0.1, "14 Å": -0.09, "17 Å": -0.06}}, "r²SCAN": {"oxide_edges_nearest_the_defect_in_the_clean_stack_eV": {"valence": -3.81}, "those_edges_as_the_layer_of_defects_shifts_them_eV": {"valence": -4.06, "conduction": 0.53}, "peaks_that_it_adds_in_that_gap": "none found", "bader_electrons_gained_by_the_electrode": 0.52, "bader_charges": {"F289": -0.79, "Hf134": 2.67, "Ti105": 1.84, "Hf136": 2.66}, "their_changes_from_the_clean_stack": {"Hf134": 0.02, "Ti105": -0.04, "Hf136": -0.06}, "spin_on_the_near_atoms_muB": 0.0, "shift_of_the_oxide's_bands_eV_by_distance_from_that_interface": {"8 Å": -0.15, "11 Å": -0.1, "14 Å": -0.09, "17 Å": -0.06}}, "PBEsol": {"oxide_edges_nearest_the_defect_in_the_clean_stack_eV": {"valence": -3.33}, "those_edges_as_the_layer_of_defects_shifts_them_eV": {"valence": -3.56, "conduction": 0.42}, "peaks_that_it_adds_in_that_gap": "none found", "bader_electrons_gained_by_the_electrode": 0.49, "bader_charges": {"Hf134": 2.56, "Ti105": 1.75, "Hf136": 2.55}, "their_changes_from_the_clean_stack": {"Hf134": 0.03, "Ti105": -0.04, "Hf136": -0.06}, "spin_on_the_near_atoms_muB": 0.0, "shift_of_the_oxide's_bands_eV_by_distance_from_that_interface": {"8 Å": -0.13, "11 Å": -0.09, "14 Å": -0.08, "17 Å": -0.06}}}, "run_times": ["search of the defect's forms with the learned potential PET-MAD (288 atoms): 176 s on 16 vCPUs (Intel Xeon).", "relaxation with r²SCAN, 6 runs (288 atoms): 193 to 871 s each on 16 vCPUs (AMD EPYC).", "single point with r²SCAN, 4 runs (288 atoms): 371 to 1,459 s each on 32 vCPUs (AMD EPYC).", "relaxations with a learned potential, and not DFT (288 atoms): 16 s on one shared H100.", "single point with HSE06, 2 runs (288 atoms): 215 to 284 s each on one H200.", "single point with LAK, 2 runs (288 atoms): 1,003 to 1,740 s each on 32 vCPUs (AMD EPYC, Intel Xeon).", "single point with PBEsol, 2 runs (288 atoms): 452 to 1,278 s each on 32 vCPUs (AMD EPYC)."]}